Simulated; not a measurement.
{"molecule": "FeCpCl", "what": "The cross section and rate for the ionisation of chloro(cyclopentadienyl)iron by electrons, with its polarisability, in the gas", "formula": "C5H5ClFe", "ligands": {"Cp": "cyclopentadienyl"}, "about": "Each species is calculated as one molecule in vacuum, in its lowest form found. Molecules are chosen to fill series, and some have never been made.", "series": ["The ions of MCpCl, in the gas", "The ions of FeCpX, in the gas", "The ions of FeCp₂₋ₙClₙ, in the gas", "The ions of FeCpCl(CO)ₙ, in the gas"], "method": {"structure": "The lowest form found of the neutral, a quintet, from starts that the learned potential OrbMol-v2 proposed. It was relaxed in ωB97X-D3(BJ), in PySCF.", "cross_section": "The binary-encounter-Bethe (BEB) model of Kim and Rudd (Phys. Rev. A 50, 3954), a formula with no fitted constant, on the binding and kinetic energies of Hartree–Fock orbitals from PySCF 2.15.1. Those are in def2-TZVP. The level with the largest share (99%) of the orbital that ωB97X-D3(BJ)'s ion lacks is moved to ωB97M-V's vertical ionisation energy, as is any that lies above that, and the others keep Hartree–Fock's energies, which are often too deep. The rates depend strongly on those levels, so they're rougher than the peak. It's the total over all the ions that a collision gives, but leaves out excitation followed by autoionisation. Orbitals of like energies are listed together. Atoms beyond Ne have that basis uncontracted, and SBKJC core potentials, after Huo and Kim (Chem. Phys. Lett. 319, 576). Ionisation from those cores is left out.", "on_G₀W₀'s_levels": "The same sum, on ωB97X-D3(BJ)'s orbitals in that basis, with their binding energies from PySCF's G₀W₀ (density-fitted, by analytic continuation), and with no level moved. Each estimates a band of the photoelectron spectrum, without spin–orbit coupling, though beyond about 20 eV a real band often breaks up into satellites. Levels that DFT puts deeper than 40 eV only keep DFT's energies, and are marked so. A level's make-up is Löwdin's, in the free atoms' orbitals. Each spin has levels of its own, which only roughly stand for the ion's multiplets.", "dipole_and_polarisability": "ωB97M-V without its VV10 term, in PySCF, with all electrons in x2c-TZVPPall and diffuse functions. The polarisability is the electronic part alone, from the dipole in small static fields."}, "checks_against_measurements": ["On 1 measured peak cross section of a transition metal's compound, BEB on Hartree–Fock's levels is off by 0.30 Å² (2.0%), but that is too few to judge. BEB on G₀W₀'s levels is off by 9.7%.", "The rates, and the cross sections away from the peak, aren't checked.", "On 23 measured first photoelectron bands of transition metals' compounds (mostly closed shells), G₀W₀ is off by a mean of 0.25 eV (2.6%) and at most 0.7 eV, which passes the limit of 5% that was set beforehand. Their deeper levels aren't checked.", "On 16 measured polarisabilities (of hydrides, halides, three metallocenes and OsO4), ωB97M-V is off by a mean of 0.31 Å³ (3.6%), which passes the limit of 6% that was set beforehand, as do its trends. It had no case like this one, so this counts as unchecked."], "vertical_ionisation_energy_eV": {"ωB97M-V": 8.64, "PBE0-D3(BJ)": 8.37, "r²SCAN-D4": 8.16, "B2GP-PLYP-D3(BJ)": 8.44, "CCSD(T)": 8.42}, "Hartree–Fock_orbitals_[binding_eV,kinetic_eV,electrons]": [[9.0, 37.8, 2], [9.7, 31.1, 2], [11.6, 22.4, 2], [11.6, 25.3, 2], [12.4, 32.9, 1], [12.6, 175.0, 1, "moved to the ionisation energy"], [12.8, 25.9, 1], [14.9, 38.0, 4], [15.5, 27.0, 1], [15.5, 37.6, 3], [15.6, 32.7, 2], [16.8, 188.7, 1], [18.0, 190.3, 1], [18.6, 140.9, 1], [19.3, 184.7, 2], [19.8, 26.2, 1], [20.3, 66.2, 1], [20.7, 36.8, 3], [20.8, 40.6, 1], [26.8, 42.1, 4], [27.9, 15.2, 1], [28.1, 16.8, 1], [32.6, 38.0, 2], [67.8, 101.8, 1], [69.5, 102.8, 2], [80.7, 105.0, 2], [82.9, 106.0, 1], [110.4, 55.7, 1], [120.9, 56.7, 1], [306.1, 435.9, 10]], "BEB_cross_section_Å²": {"10 eV": 0.226, "12 eV": 0.974, "15 eV": 2.71, "20 eV": 6.1, "30 eV": 11.1, "50 eV": 15.4, "70 eV": 16.4, "100 eV": 16.1, "200 eV": 13.0, "500 eV": 7.85, "1000 eV": 4.83}, "its_peak": {"eV": 76, "Å²": 16.4}, "BEB_rate_coefficient_for_Maxwellian_electrons_m³_per_s": {"kT = 2 eV": {"value": 5.2e-16, "with_the_methods'_highest_and_lowest_ionisation_energies": [5.2e-16, 5.3e-16]}, "kT = 3 eV": {"value": 3.8e-15, "with_the_methods'_highest_and_lowest_ionisation_energies": [3.8e-15, 3.9e-15]}, "kT = 5 eV": {"value": 2.3e-14, "with_the_methods'_highest_and_lowest_ionisation_energies": [2.3e-14, 2.3e-14]}, "kT = 10 eV": {"value": 1.1e-13, "with_the_methods'_highest_and_lowest_ionisation_energies": [1.1e-13, 1.2e-13]}}, "on_G₀W₀'s_levels": {"G₀W₀_levels_[binding_eV,kinetic_eV,electrons,make-up]": [[8.7, 59.8, 2, "78% C 2p"], [8.7, 174.1, 1, "96% Fe 3d"], [9.7, 38.5, 2, "85% C 2p"], [10.9, 27.9, 4, "87% Cl 3p"], [11.2, 63.3, 1, "67% Cl 3p"], [11.4, 186.9, 1, "97% Fe 3d"], [12.0, 29.5, 1, "85% Cl 3p"], [12.3, 178.5, 1, "89% Fe 3d"], [13.1, 111.0, 2, "46% Fe 3d, 37% C 2p"], [13.2, 126.3, 1, "59% Fe 3d, 22% C 2p"], [13.7, 38.4, 3, "77% C 2p"], [13.7, 52.6, 1, "68% C 2p"], [14.1, 26.6, 1, "86% C 2p"], [14.4, 35.6, 2, "70% C 2p, 26% H 1s"], [14.4, 89.1, 2, "42% C 2p, 38% Fe 3d"], [14.5, 48.5, 1, "69% C 2p"], [18.1, 26.7, 1, "56% C 2p, 29% H 1s"], [18.2, 29.7, 1, "54% C 2p, 29% H 1s"], [18.6, 37.1, 4, "48% C 2p, 25% C 2s"], [23.1, 42.5, 4, "55% C 2s, 30% C 2p"], [23.5, 15.8, 2, "93% Cl 3s"], [27.7, 38.7, 2, "63% C 2s, 25% C 2p"], [61.8, 102.5, 3, "100% Fe 3p", "DFT's"], [66.7, 104.3, 2, "100% Fe 3p", "DFT's"], [68.1, 104.8, 1, "99% Fe 3p", "DFT's"], [97.4, 55.6, 1, "98% Fe 3s", "DFT's"], [102.3, 56.4, 1, "99% Fe 3s", "DFT's"], [280.2, 435.4, 10, "99% C 1s", "DFT's"]], "BEB_cross_section_Å²": {"10 eV": 0.229, "12 eV": 1.06, "15 eV": 3.11, "20 eV": 6.89, "30 eV": 12.4, "50 eV": 17.1, "70 eV": 18.2, "100 eV": 17.9, "200 eV": 14.7, "500 eV": 8.89, "1000 eV": 5.48}, "its_peak": {"eV": 78, "Å²": 18.3}, "BEB_rate_coefficient_for_Maxwellian_electrons_m³_per_s": {"kT = 2 eV": 5.7e-16, "kT = 3 eV": 4.2e-15, "kT = 5 eV": 2.6e-14, "kT = 10 eV": 1.3e-13}, "agreement": "Its first level, at 8.67 eV, is within 1% of ωB97M-V's vertical ionisation energy. Its peak is 11% above that on Hartree–Fock's levels, and its rate at kT = 3 eV is 11% above theirs."}, "in_ωB97M-V": {"dipole_moment_D": 3.28, "mean_polarisability_Å³": 13.5}, "atoms_in_ωB97X-D3(BJ)_Å": "Fe 0.000 0.000 0.000; C 0.816 0.737 -2.000; C -0.387 0.010 -2.196; C -0.167 -1.327 -1.759; C 1.174 -1.417 -1.293; C 1.777 -0.143 -1.445; H 0.967 1.784 -2.219; H -1.306 0.401 -2.610; H -0.885 -2.134 -1.791; H 1.649 -2.300 -0.891; H 2.787 0.119 -1.161; Cl -0.654 0.545 1.990", "run_times": ["ωB97X-D3(BJ) relaxations of a neutral species, with its vibrations, and its single points in four functionals and with spin–orbit coupling, and its ions at that structure, its Hartree–Fock orbitals and its dipole in small fields, in PySCF (12 atoms): 3,038 s on 8 vCPUs (Intel Xeon).", "ωB97X-D3(BJ) single points of a neutral and its cation, with the neutral's Hartree–Fock orbitals and G0W0 levels, in PySCF (12 atoms): 170 s on 4 vCPUs (AMD EPYC)."]}